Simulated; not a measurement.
{"fragment": "Al(CH3)3F", "formula": "AlC3H9F", "face": "RuAl(100)", "about": "Part of a network of reactions for the thermal atomic layer deposition of RuAl on itself. The slab was cut from the crystal at rev-vdW-DF2's lattice (a = 2.993 Å), and is 8.8 Å thick, with its lowest 57% of atoms held and Al outermost. In rev-vdW-DF2 it had the lowest surface energy of 8 endings of 5 low-index faces that aren't polar, each in its smallest cell, at chemical potentials midway between those of the film's equilibria with its two neighbouring solids. In rev-vdW-DF2's tests of this slab with Cl, CO and an adatom, a finer k-mesh than the energies' moved an energy of adsorption by up to 0.02 eV (0.9%), a wider cell (where the site was the same) by 0.02 eV (0.9%), and more held layers by 0.02 eV (1.2%), where the percentages are of those energies' mean size.", "method": "Plane-wave PAW DFT. rev-vdW-DF2 made the structures and vibrations, from starts that learned potentials proposed, and r²SCAN+rVV10, optB88-vdW and RPBE are single points on those structures. optB88-vdW is close kin to rev-vdW-DF2, so their agreement shows little, and RPBE has no dispersion, so it binds large fragments too weakly. A star marks what is adsorbed. Each fragment is alone in its cell on a clean face, where a film that grows is crowded and rough. Energies are electronic, with no zero-point energy unless they say so. The slab is Al48Ru36, with its lowest 48 atoms held, in a cell of 1.07 nm² by 27.5 Å, with a dipole correction. Its k-mesh is 2×2 shifted for structures and 3×3 for energies, which are extrapolated from a Gaussian smearing of 0.2 eV. Each energy had a search for lower electronic states. rev-vdW-DF2's also tested for a magnet, and the other methods have spin only where it found one. Free molecules and solids were relaxed in rev-vdW-DF2 too, in cells and meshes of their own, and each method has one cutoff for them and the slab. Atoms count as bonded within 1.22 times the sum of their covalent radii plus 0.1 Å, and hollows of different stacking aren't told apart. Wavenumbers are with the slab held still, so by the reduced mass the stretch of a bond to one of its atoms is too low, by up to about half where that atom is much the lighter.", "search": "The learned potential PET-MAD relaxed 112 starts, which were made by docking it at random sites. It then tried 96 changes to the lowest. Another learned potential relaxed 144 more starts. DFT relaxed 3 of the proposed structures.", "known_errors": ["Against 9 binding energies of H, O and small molecules on Ru, Rh and Ir, derived from measurements, the mean absolute error was 0.33 eV (29% of the mean size) in rev-vdW-DF2, 0.49 (43%) in r²SCAN+rVV10, 0.33 (29%) in optB88-vdW and 0.29 (25%) in RPBE. In rev-vdW-DF2, all of them were too strong. RPBE's error is mostly that of NH₃ and two alkanes, which it binds too weakly or not at all. In rev-vdW-DF2, 7 differences between them of over 0.2 eV (0.61 on average) were 25% off, and 100% had the right sign. So rev-vdW-DF2 missed our pass mark (0.2 eV and 25%, with differences under 50% off and 85% right in sign). Trends between faces are barely tested. No measured case had a halogen, a precursor or a large ligand, or was on Mo or a compound.", "In all 26 whole reactions that were checked against tabulated enthalpies (of metal halides, carbonyls and RuO₄), all four methods put the way from the gaseous precursor to the film too far uphill, by a mean 1.6 to 1.9 eV a molecule (47% to 57% of the mean size). Their spread doesn't show this error, and how it's shared among the steps is unknown.", "A random 75 early fragments were searched again, about three times as hard and from another seed. In rev-vdW-DF2 that found a state over 0.1 eV lower (3% of a mean formation energy) in 6 of them, by at most 0.8 eV. The larger ones among them had had about 50 to 65 starts on PET-MAD, where later ones have 112."], "formation_energy_eV": {"reaction": "Al(solid) + 3 CH4(g) + HF(g) → Al(CH3)3F* + 2 H2(g)", "rev-vdW-DF2": -1.71, "r²SCAN+rVV10": -1.92, "optB88-vdW": -1.98, "RPBE": -0.27, "range": "1.71 eV, 116% of their mean size (0.27 eV without RPBE)", "signs": "agree"}, "in_rev-vdW-DF2": {"bonded": "Al to 4 Al and 1 Ru; C to 1 Al (×3); F to 1 Al", "bonds_to_the_slab_Å": {"Al1–Al(s)": [2.63, 2.67, 2.67, 2.76], "Al1–Ru(s)": [2.67], "C2–Al(s)": [2.16], "C6–Al(s)": [2.4], "C10–Al(s)": [2.4], "F14–Al(s)": [1.82]}, "own_bonds_Å": {"Al1–C2": 2.32, "Al1–C6": 2.09, "Al1–C10": 2.09, "Al1–F14": 1.97}, "bader_charge_e": -1.16, "bader_charges_e": {"Al1": 2.22, "C2": -0.78, "C6": -0.8, "C10": -0.8, "F14": -0.95}, "work_function_eV": {"clean": 3.36, "with_it": 3.39}, "d_band_centre_of_the_bonded_atoms_when_clean_eV": -1.24, "largest_move_of_a_slab_atom_Å": 0.25, "poses_and_their_eV_above_it_on_the_structures_mesh": [["Al to 4 Al and 1 Ru; C to 1 Al (×3); F to 1 Al", 0.0], ["F to 1 Al", 0.35]], "structure_Å": "Al1 0.00 0.00 1.65; C2 -2.17 -0.44 2.33; H3 -2.62 -1.44 2.44; H4 -1.58 -0.31 3.25; H5 -2.98 0.31 2.43; C6 0.45 -1.85 2.51; H7 0.62 -1.31 3.47; H8 1.40 -2.39 2.38; H9 -0.36 -2.57 2.72; C10 -0.30 1.88 2.51; H11 -1.32 2.24 2.72; H12 0.07 1.45 3.47; H13 0.38 2.75 2.39; F14 1.91 0.38 1.89; Ru(s) 0.05 0.01 -1.01; Al(s) -2.13 -0.42 0.17; Al(s) 0.49 -2.13 0.13; Al(s) 2.24 0.45 0.10; Al(s) -0.37 2.16 0.13"}, "run_times": ["a search for a fragment's poses with the learned potential PET-MAD (98 atoms): 551 s on 16 vCPUs (AMD EPYC).", "relaxations with a learned potential, and not DFT (98 atoms): 27 s on one shared H100.", "rev-vdW-DF2 relaxation of a slab, 4 runs (84 to 98 atoms): 28 to 231 s each on 16 vCPUs (AMD EPYC, Intel Xeon).", "rev-vdW-DF2 single point on a slab, with a search for lower electronic states, 3 runs (84 to 98 atoms): 16 to 815 s each on 16 vCPUs (AMD EPYC, Intel Xeon).", "r²SCAN+rVV10 single point on a slab, with a search for lower electronic states, 2 runs (84 to 98 atoms): 105 to 176 s each on 16 vCPUs (AMD EPYC).", "optB88-vdW single point on a slab, with a search for lower electronic states, 2 runs (84 to 98 atoms): 30 to 48 s each on 16 vCPUs (AMD EPYC).", "RPBE single point on a slab, with a search for lower electronic states, 2 runs (84 to 98 atoms): 25 to 41 s each on 16 vCPUs (AMD EPYC).", "rev-vdW-DF2 force constants of an adsorbate by finite differences in the DFT code, 3 runs (98 atoms): 344 to 1,262 s each on 16 vCPUs (AMD EPYC, Intel Xeon)."]}